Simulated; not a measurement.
{"formula": "Y2PdPtSb2", "space_group": "Pm", "property": "relaxed structure and formation energy", "method": {"name": "r²SCAN", "program": "our DFT code", "known_error": "On compounds other than oxides and halides in our tests, it missed measured formation enthalpies by 0.06 eV per atom and volumes by 1.6% on average. Its competing phases and elements may have used any of our builds. Put on one zero, their energies agreed within 0.13 meV per atom in nine of ten, but about one magnetic run in fifty ended in another state."}, "notes": ["A learned potential took the relaxation's first steps, and DFT finished it. No distortion of lower symmetry was looked for, except any that an order of spins or orbitals brings, so the crystal may be unstable against one.", "The values with spin–orbit coupling rest on a further run, with no atom moved. All the others leave it out. In our tests on six compounds, our DFT code and VASP differed by 0.01 eV per atom on average in the coupling's effect on the formation energy.", "The hull is built from a list of measured and predicted phases of these elements, in the same method. Most of those were relaxed by a learned potential and then loosely by DFT, which in a few left the potential's cell as it was.", "In our tests the cohesive energies of 22 transition metals missed by 0.4 eV per atom on average, and a compound carries its elements' errors in proportion.", "A label such as Y1 counts that element's sites, in the structure's order.", "Our list of phases has no other structure of this formula, so none was compared.", "Its band edges weren't searched for again with spin–orbit coupling, so its gap with that may be too wide. Its two gaps alone don't show whether spin–orbit coupling has inverted the bands.", "With spin–orbit coupling a gap in r²SCAN is usually too narrow, unless the bands are inverted, so it needn't be nearer the real one than the gap without."], "caution": "Some of these results are doubtful; see the notes after them.", "structure": {"cell": {"a": 8.059, "b": 4.652, "c": 15.432, "beta": 100.02}, "sites": [["Y", "1a", 0, 0, 0], ["Y", "1a", 0.2505, 0, 0.7483], ["Y", "1a", 0.5, 0, 0.499], ["Y", "1a", 0.7491, 0, 0.2489], ["Y", "1b", -0.0005, 0.5, 0.4993], ["Y", "1b", 0.2502, 0.5, 0.2486], ["Y", "1b", 0.5004, 0.5, 0.9998], ["Y", "1b", 0.7491, 0.5, 0.7488], ["Pd", "1a", 0.0623, 0, 0.1879], ["Pd", "1a", 0.5629, 0, 0.6865], ["Pd", "1a", 0.8131, 0, 0.4364], ["Pd", "1b", 0.563, 0.5, 0.1872], ["Pt", "1a", 0.3109, 0, 0.9352], ["Pt", "1b", 0.062, 0.5, 0.6875], ["Pt", "1b", 0.3109, 0.5, 0.4361], ["Pt", "1b", 0.813, 0.5, 0.9354], ["Sb", "1a", 0.1247, 0, 0.3741], ["Sb", "1a", 0.3748, 0, 0.1241], ["Sb", "1a", 0.6248, 0, 0.8744], ["Sb", "1a", 0.8748, 0, 0.6241], ["Sb", "1b", 0.1251, 0.5, 0.8742], ["Sb", "1b", 0.3746, 0.5, 0.6236], ["Sb", "1b", 0.6247, 0.5, 0.3742], ["Sb", "1b", 0.8749, 0.5, 0.1245]], "relaxed_in": "r²SCAN", "before_relaxation": {"source": "a calculated one from the Open Quantum Materials Database", "space_group": "Pm", "cell": {"a": 8.096, "b": 4.674, "c": 15.504, "beta": 100.02}, "sites": [["Y", "1a", 0, 0, 0], ["Y", "1a", 0.2502, 0, 0.7488], ["Y", "1a", 0.4999, 0, 0.4993], ["Y", "1a", 0.7495, 0, 0.2492], ["Y", "1b", 0, 0.5, 0.4996], ["Y", "1b", 0.2504, 0.5, 0.2491], ["Y", "1b", 0.5004, 0.5, 0.9999], ["Y", "1b", 0.7497, 0.5, 0.7492], ["Pd", "1a", 0.0625, 0, 0.1878], ["Pd", "1a", 0.5629, 0, 0.687], ["Pd", "1a", 0.8131, 0, 0.4367], ["Pd", "1b", 0.563, 0.5, 0.1874], ["Pt", "1a", 0.3114, 0, 0.9359], ["Pt", "1b", 0.0623, 0.5, 0.6876], ["Pt", "1b", 0.3116, 0.5, 0.4365], ["Pt", "1b", 0.813, 0.5, 0.936], ["Sb", "1a", 0.1248, 0, 0.3742], ["Sb", "1a", 0.375, 0, 0.1245], ["Sb", "1a", 0.6249, 0, 0.8746], ["Sb", "1a", 0.8749, 0, 0.6243], ["Sb", "1b", 0.1253, 0.5, 0.8745], ["Sb", "1b", 0.3752, 0.5, 0.6242], ["Sb", "1b", 0.6252, 0.5, 0.3744], ["Sb", "1b", 0.8752, 0.5, 0.1248]]}}, "values": {"formation_energy_eV_per_atom": -1.3, "energy_above_hull_meV_per_atom": 1, "cohesive_energy_eV_per_atom": 5.15, "band_gap_eV": 0.36, "gap_is_direct": false, "least_direct_gap_eV": 0.43, "density_g_per_cm3": 8.43, "volume_Å3_per_atom": 23.74, "magnetic_order": "none", "formation_energy_with_spin_orbit_eV_per_atom": -1.288, "band_gap_with_spin_orbit_eV": 0.22, "least_direct_gap_with_spin_orbit_eV": 0.3, "dimensions_of_bonding": 3, "is_polar": true, "nearest_neighbours_Å": {"Pd–Sb": 2.83, "Pt–Sb": 2.84, "Y–Pd": 2.84, "Y–Pt": 2.84}, "neighbours": {"Y1, Y2 and Y7": "3 Pt at 2.84 to 2.86 Å, 1 Pd at 2.84 to 2.86 Å and 6 Sb at 3.28 to 3.30 Å", "Y3, Y5 and Y8": "2 Pd at 2.84 to 2.85 Å, 2 Pt at 2.84 to 2.86 Å and 6 Sb at 3.29 to 3.30 Å", "Y4": "4 Pd (3 at 2.84 and 1 at 2.85 Å) and 6 Sb at 3.29 Å", "Y6": "3 Pd at 2.84 Å, 1 Pt at 2.85 Å and 6 Sb (2 at 3.28, 2 at 3.29 and 2 at 3.30 Å)", "Pd1, Pd2, Pd3 and Pd4": "4 Sb at 2.83 to 2.86 Å and 4 Y at 2.84 to 2.86 Å", "Pt1, Pt2, Pt3 and Pt4": "4 Sb at 2.84 to 2.87 Å and 4 Y at 2.84 to 2.86 Å", "Sb1, Sb4 and Sb6": "2 Pd at 2.83 to 2.85 Å, 2 Pt at 2.84 to 2.86 Å and 6 Y at 3.28 to 3.30 Å", "Sb2, Sb7 and Sb8": "3 Pd at 2.84 to 2.86 Å, 1 Pt at 2.85 to 2.87 Å and 6 Y at 3.28 to 3.29 Å", "Sb3": "3 Pt at 2.85 Å, 1 Pd at 2.86 Å and 6 Y (5 at 3.29 and 1 at 3.30 Å)", "Sb5": "4 Pt at 2.84 Å and 6 Y at 3.30 Å"}, "lowest_mixture_of_other_formulas": [{"formula": "YPdSb", "space_group": "F-43m", "share_of_atoms": 0.5, "formation_energy_eV_per_atom": -1.244, "structure_is_from": "the Materials Project"}, {"formula": "YPtSb", "space_group": "F-43m", "share_of_atoms": 0.5, "formation_energy_eV_per_atom": -1.358, "structure_is_from": "the Materials Project"}], "energy_above_that_mixture_meV_per_atom": 1}, "notes_on_the_results": {"notes": ["With a gap as narrow as this crystal's, r²SCAN can put the wrong valley lowest, as it does in Ge.", "The formation energy is relative to hcp Y (ferromagnetic in r²SCAN, unlike the real metal; the moments lower that metal by about 40 meV per Y atom), fcc Pd (ferromagnetic in r²SCAN, unlike the real metal; the moments lower that metal by about 10 meV per Pd atom), fcc Pt and rhombohedral Sb.", "The relaxed crystal is itself among the listed phases, one from OQMD.", "No moments survive from a start with parallel spins.", "The band gap is indirect, from Γ to the zone-boundary point k = (0.5, 0.5, −0.5). The least direct gap lies at Γ. Here k is in the reciprocal axes of the conventional cell.", "Without spin–orbit coupling, a narrow gap in r²SCAN of a compound of Sb, Te, Hg or Tl can be too wide as well as too narrow."]}, "run_times": {"relaxation_and_ground_state": ["The learned potential PET-MAD, first guess at the structure, which DFT may not use (24 atoms): 9 s on 4 vCPUs (AMD EPYC).", "Our DFT code, r²SCAN single point, 2 runs (24 atoms): 14 s (18 k-points, spin-polarised) and 15 s (64 k-points) on 16 vCPUs (AMD EPYC).", "Our DFT code, r²SCAN single point (24 atoms, 24 k-points): 51 s on 4 vCPUs (Intel Xeon).", "Our DFT code, r²SCAN relaxation (24 atoms, 40 k-points, 4 steps): 20 s on 16 vCPUs (AMD EPYC).", "Our DFT code, r²SCAN single point with band energies, 2 runs (24 atoms, 40 k-points): 41 s (bands at 35 k-points) and 96 s (bands at 101 k-points) on 16 vCPUs (Intel Xeon).", "Our DFT code, r²SCAN+SOC single point with band energies (24 atoms, 24 k-points, bands at 11 k-points): 57 s on 16 vCPUs (Intel Xeon).", "Together these used 69 vCPU-minutes."]}}